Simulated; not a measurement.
{"formula": "TiV2Ga2", "space_group": "P4/mbm", "property": "magnetic ground state among collinear orders", "method": {"name": "r²SCAN", "program": "dft", "known_error": "On metals of V to Ni other than oxides and halides in our tests, it told rightly whether a magnet has a net moment or is an antiferromagnet in 82 of 96, made strong magnets' net moments 14% too large on average, and gave moments to 13 of 22 that have no magnetic order. Its competing phases and elements may have used any of our builds. Put on one zero, their energies agreed within 0.13 meV per atom in nine of ten, but about one magnetic run in fifty ended in another state."}, "notes": ["The moments are spins alone, and a site's is that within a sphere whose radius is about 0.4 of its atom's shortest bond.", "Plain r²SCAN's moments in the antiferromagnetic metals that we tested were about right where the measured ones are large, but 1 to 2 μB too high where those are about 2 μB or less. Plain r²SCAN also gives moments, small or large, to many metals that have no magnetic order."], "caution": "Some of these results are doubtful; see the notes after them.", "structure": {"cell": {"a": 6.797, "c": 3.268}, "sites": [["Ti", "2a", 0, 0, 0], ["V", "4h", 0.1733, 0.6733, 0.5], ["Ga", "4g", 0.372, 0.872, 0]], "relaxed_in": "r²SCAN", "starting_structure": "a calculated one from the Alexandria database"}, "values": {"magnetic_order": "antiferromagnetic", "kind_of_order_is_decided_in_this_method": true, "net_moment_μB_per_formula_unit": 0.0, "site_moments_μB": {"Ti": [0.51, -0.51, 0.0], "V": [1.39, -1.39]}, "list_of_orders": [{"order": "the ground state's order (spins opposed in all of the Ti–V pairs at 2.97 Å, none of the V–V pairs at 3.24 Å, all at 3.28 Å, half at 3.52 Å and none at 4.98 Å)", "energy_meV_per_magnetic_atom": -40}, {"order": "spins opposed in all of the V–V pairs at 3.24 Å, all at 3.28 Å, half at 3.52 Å and none at 4.98 Å (no moment on Ti and 0.9 μB on V)", "energy_meV_per_magnetic_atom": -28}, {"order": "spins opposed in none of the V–V pairs at 3.24 Å, none at 3.28 Å, all at 3.52 Å and none at 4.98 Å (no moment on Ti and 1.1 μB on V)", "energy_meV_per_magnetic_atom": -27}, {"order": "parallel spins (no moment on Ti and 0.2 μB on V)", "energy_meV_per_magnetic_atom": 0}]}, "ground_state": {"method": "r²SCAN", "program": "dft", "energy_above_hull_meV_per_atom": 99}, "notes_on_the_results": {"notes": ["By their coarse meshes of k-points, the list's energies can be several meV off.", "Spins are parallel out to 3.27 Å, and opposed in all of the V–V pairs at 3.33 Å and in half at 3.56 Å.", "This is the lowest state found from 13 collinear starts. The list's distances and energies, per V, are from rougher runs with fewer k-points, on the structure relaxed from parallel spins. With the two compared states relaxed and with the full k-points, this state lies 53 meV per V below the state without moments. The list leaves out further states, from −24 up.", "In its magnetic order, a distortion shifts atoms by up to 0.02 Å, which is averaged out in the structure that is given."]}}